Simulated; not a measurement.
{"formula": "TiAuZn", "space_group": "P-6m2", "property": "optical response and colour of a metal", "method": {"name": "r²SCAN", "program": "dft", "known_error": "In our tests on 21 metals, its reflectance near 633 nm missed the measured one by 4 percentage points in the median, but by 19 to 28 in copper, TiN and AuAl₂, and in an earlier test by 38 in VN."}, "notes": ["The spectrum is that of independent particles, without local fields or spin–orbit coupling. The free electrons' damping isn't calculated, but taken as 0.1 eV. The transitions between bands are smeared by 0.1 eV, and their lifetimes, which would smooth peaks and dips, are left out.", "A reflectance is a flat surface's at normal incidence, and the colour is that of its mirror reflection in daylight. They and ε are means over polarisations. The film is free-standing and has that mean ε, and the sunlight is AM1.5G. The sphere is far smaller than the wavelength, and a value for a range is a mean over photon energy.", "r²SCAN puts the filled d bands of Au too high, so any transitions from them begin too low, in a true metal by some tenths of an eV. These are the figures of the magnetic order that is given, and can change much with that order. The plasma energy and colour can be far off if the moments are false.", "The lowest plasmon is taken as the first energy at which ε₁ rises through zero with an ε₂ under 2, or under 5 if that zero is sharp. The strongest peak of energy loss can lie far higher. Over 8 eV ε₁ often grazes zero, so the plasmon can be many eV wide, and another zero could have counted. Its energy hasn't been tested against measurement.", "The remaining notes are on the crystal's structure and ground state.", "A non-collinear magnetic order, of which none was calculated, may be lower.", "r²SCAN can give a metal moments that are too large, or that the real one lacks, and can choose the wrong order."], "caution": "The crystal's structure or ground state is in some doubt; see the notes after the results.", "values": {"unscreened_plasma_energy_of_free_electrons_eV": 3.59, "polarisation_of_plasmon_and_onset": "along c", "lowest_plasmon_eV": 12.24, "interband_onset_eV": null, "reflectance_percent": {"450 nm": 53, "550 nm": 57, "633 nm": 58, "650 nm": 58}, "permittivity_at_633_nm": {"ε1": -2.5, "ε2": 22}, "interband_ε2": {"0.5 eV": 56, "0.75 eV": 32, "1 eV": 31, "1.25 eV": 34, "1.5 eV": 29, "2 eV": 21, "3 eV": 8.3, "5 eV": 8.5}, "plasmonic_quality_−ε1/ε2_at_633_nm": 0.11, "colour_CIELAB": {"L*": 80, "a*": -2, "b*": 5, "C*": 5}, "sunlight_absorbed_by_an_opaque_piece_percent": 42, "daylight_through_a_10_nm_film_percent": 23, "width_of_hyperbolic_range_eV": null, "absorption_of_a_small_sphere_in_water_um2_per_um3": {"400 to 700 nm": 19, "700 to 1350 nm": 4.4}, "mean_interband_ε2_from_800_to_2500_nm": 34}, "structure": {"cell": {"a": 4.386, "c": 2.903}, "sites": [["Ti", "1a", 0, 0, 0], ["Au", "1d", "1/3", "2/3", 0.5], ["Zn", "1f", "2/3", "1/3", 0.5]], "relaxed_in": "r²SCAN", "starting_structure": "a calculated one from the Alexandria database"}, "ground_state": {"method": "r²SCAN", "program": "dft", "energy_above_hull_meV_per_atom": 50, "magnetic_order": "antiferromagnetic"}, "notes_on_the_results": {"notes": ["The free electrons' plasma energy is 3.59 eV (2.6 across c and 5.0 along c). The plasmon is given for light polarised along c, where the crystal conducts best. That polarisation's ε₁ first rises through zero at 3.49 eV, but with an ε₂ of 8.5 that is too damped to count as a plasmon. The lowest zero that is sharp, or has little loss, is the plasmon at 12.24 eV.", "Up to 8 eV, the mean ε₂ of the transitions between bands has local peaks of 15 at 4.2 eV and 10 at 6.0 eV. For light polarised along c, the ε₂ of the transitions between bands is already over 1 at 0.3 eV, the lowest energy that is looked at, so no onset is given. A clear window, in which it stays under 1 just above the plasmon, is looked for only where the plasmon lies under 5 eV.", "At 633 nm, by axis, ε is −1.2 + 24i across c and −5.1 + 19i along c. Depending on the polarisation, the reflectance runs from 56 to 59%, a contrast of 3 points.", "Between 0.5 and 5 eV, a small sphere of it in water absorbs with its most prominent peak at 3.00 eV, where its cross-section for each volume is 35 μm² per μm³ and ε is −1.1 + 7.7i for the polarisation that absorbs most. By 5 eV that cross-section has risen further, to 62. The sphere's plasmon needs ε₁ near −3.5 and a small ε₂.", "From 0.66 eV to 2.10 eV, ε₁ is negative for one polarisation and positive for another, and that is the widest of several such stretches. But to count as hyperbolic it has to be larger in size than ε₂ in both, and no such range is 0.05 eV wide. Within that stretch it comes nearest at 0.80 eV, where ε is 8.3 + 26i across c and −27 + 47i along c.", "The order of its spins splits polarisations that the structure makes alike, so its contrast between polarisations and any hyperbolic range may owe something to that order, and aren't given as values.", "The remaining notes are on the crystal's structure and ground state.", "The crystal lies 50 meV per atom above another structure of this formula, one built by analogy with a form of CeAuZn, in space group P6_3/mmc."]}, "run_times": {"this_property": ["r²SCAN single point with independent-particle optics (6 atoms, 910 k-points, 455-point k-mesh for the optics, 86 bands, k·p interpolation between the k-points, spin-polarised): 3.2 min on 4 vCPUs (Intel Xeon)."]}}